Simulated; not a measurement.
{"formula": "Mn4AuGaC2", "space_group": "P-6m2", "property": "magnetocrystalline anisotropy and orbital moments", "method": {"name": "r²SCAN with spin–orbit coupling, in the projected form, by second variation, summed by tetrahedra", "program": "dft", "known_error": "On 20 ferromagnetic metals in our tests, given their measured structures and orders, it had the measured easy direction for 16 and the anisotropy constant within a factor of two for 10, but another order can reverse its sign. r²SCAN has no unique form for spins that can tilt. On 60 random magnets with small cells, in the DFT code but with smearing, older PAW data and coarser k-meshes, the spin–orbit part in its multicollinear form, which we trust less, differed from the projected form's by a median of 21%, and had the other sign for 6. In the projected form, second variation came within 10% of self-consistent runs for 56 of the 58 of those that had both."}, "notes": ["The anisotropy is for 0 K, and includes the dipolar energy. We haven't tested the orbital moments against measurements.", "The remaining notes are on the crystal's structure and ground state.", "r²SCAN can give a metal moments that are too large, or that the real one lacks, and can choose the wrong order."], "caution": "Some of these results are doubtful; see the notes after them.", "values": {"anisotropy_constant_MJ_per_m3": -1.0, "anisotropy_energy_meV_per_magnetic_atom": -0.15, "easy_plane_at_right_angles_to": "c", "direction_is_clear_of_the_k_point_error": true, "orbital_moments_μB": {"spins along c": {"Mn1": 0.017, "Mn2": 0.016}, "spins along a": {"Mn1": 0.013, "Mn2": -0.009}}}, "structure": {"cell": {"a": 2.92, "c": 12.78}, "sites": [["Mn", "2g", 0, 0, 0.3395], ["Mn", "2h", "1/3", "2/3", 0.1736], ["Au", "1a", 0, 0, 0], ["Ga", "1d", "1/3", "2/3", 0.5], ["C", "2i", "2/3", "1/3", 0.2563]], "relaxed_in": "r²SCAN", "starting_structure": "a calculated one from the Open Quantum Materials Database"}, "ground_state": {"method": "r²SCAN", "program": "dft", "energy_above_hull_meV_per_atom": 72, "magnetic_order": "antiferromagnetic"}, "notes_on_the_results": {"notes": ["In the calculated order, spins are parallel out to 3.98 Å, and opposed in all of the Mn1–Mn1 pairs at 4.10 Å and in all of the Mn2–Mn2 pairs at 4.44 Å. An element's sites are numbered as they come in the structure. The real crystal's pattern can be another.", "Spin–orbit coupling is added to the collinear state by second variation. In r²SCAN the spin moments within atomic spheres are Mn1 ±2.44, Mn2 ±2.70, C ±0.29 μB.", "The spins lie in the plane at right angles to c. Along c they cost 0.148 meV per magnetic atom more, so K = −1.00 MJ/m³, to within about 0.06 from the k-points and how they are summed.", "In meV per magnetic atom, the energy along a less that along c is made of +0.001 from spin–orbit coupling in second variation with smearing, −0.018 from removing the smearing and −0.131 from the dipolar fields between the atoms (without a sample's shape). Half the change in each element's spin–orbit energy is Mn +0.189, Au −0.222, Ga +0.017, C +0.000. That splits what two elements cause together equally between them, and would add up to the first part if second order were exact. The shares leave out what removing the smearing adds, so they are at best a rough guide to which element causes the anisotropy.", "Orbital moments are means over a site's atoms, projected on orthogonalised (Löwdin) atomic orbitals, in second variation, and positive where parallel to the atom's spin.", "The elements' parts nearly cancel, so second variation may be far off a self-consistent result.", "The dipolar part is summed over the spin density of the run without spin–orbit coupling. It leaves out each atom's field on itself, taking an atom to be all the points that lie nearest to it. With touching spheres as the atoms, it would be −0.127 meV per magnetic atom, in place of −0.131.", "In its projected form, r²SCAN sees the spin density only along the direction that is being tested, so a tilt of the spins away from that direction has no exchange field.", "By the DFT code's own check, second variation's spin–orbit part may be off even in sign, through terms of higher order in the coupling or too coarse a k-mesh.", "The finest k-mesh has 13,689 points. The directions' energies are summed on it by tetrahedra, which have no smearing but converge more slowly with the k-mesh. The density, the spin and orbital moments and the elements' shares have a Gaussian smearing of 0.1 eV. The PAW data and the cutoff, of 528 eV, are the defaults of the DFT code."]}, "run_times": {"this_property": ["r²SCAN single point (8 atoms, 507 k-points, spin-polarised): 26 s on 4 vCPUs (Intel Xeon).", "NumPy and SciPy, dipolar sum over the spin density: 5 s on 4 vCPUs (Intel Xeon).", "r²SCAN single point with force-theorem magnetic anisotropy, continued from the converged state, 2 runs (8 atoms, 507 k-points, spin-polarised): 4.0 min (4,056-point k-mesh for the non-self-consistent bands) and 9.8 min (13,689-point k-mesh for the non-self-consistent bands) on 4 vCPUs (Intel Xeon).", "Together these used 58 vCPU-minutes."]}}